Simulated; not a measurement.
{"material": "amorphous SiO₂/largely crystalline HfO₂ with an oxide layer of 50% B and 50% Dy", "family": "dipole layers between amorphous silica and largely crystalline hafnia", "design": {"dopant": "B", "codopant": "Dy", "share": 50}, "added_cations_1e14_per_cm2": {"B": 3.63, "Dy": 3.63}, "method": "Learned potentials made this structure. NEP89 quenched the two films, and PET-MAD relaxed them, and then, with every mass set to 25 u, melted the middle of the stack at 5000 K, held it at 3200 K for 4.5 ps, cooled it to 1400 K in 9 ps and then to 100 K, and relaxed it. r²SCAN in our DFT code at 500 eV (PAW, Γ point, dipole correction) then relaxed it for up to 12 steps, towards 0.12 eV/Å. Atoms tagged 0 stayed where the potentials put them, and those tagged 2 moved as one body. The undoped stacks' and crystalline oxides' values were calculated beforehand in our DFT code, with the same PAW files. A threshold shift is the vacuum step of a blank, which is the same stack with a layer of HfO₂, less this stack's. The learned potential is poor for open 4f shells, so it melted Y in place of Dy, and only the DFT relaxation tells the two apart. There Dy is trivalent, with its 4f electrons held in the core, so their levels are left out of the gap.", "check_against_measurements": "This method missed its check: for six elements, differences between mean shifts were 0.32 V off, where 0.25 was allowed and predicting no change gives 0.44. That supports a large change's direction, and not its size. The other quantities are unchecked. No measured shift was compared for B. Measured with Dy alone, in other stacks: about −0.25 V from a 1 nm cap, of which an unknown share reached the interface (Van Elshocht et al., Journal of Vacuum Science and Technology B 27, 209, 2009).", "limits": "There is no silicon channel, gate metal or fixed charge, and the layer was put at the interface by hand. The potentials have no explicit long-range electrostatics. PET-MAD's energies favour large dipoles more than r²SCAN's do, so it probably exaggerates differences between layers. The slab's free faces can set its gap. The melt's height is fixed by an assumed volume for each oxide, which the added thickness mostly repeats.", "note": "This is one small glass. Its step scatters from glass to glass by 0.6 to 1.2 V, depending on the layer, so only the mean of many is a prediction. A state's shares are as our DFT code divides it among the atoms, and another division would give other shares.", "caution": "Some of these results are doubtful; see the notes after them.", "zero_of_the_shifts": "The blank only adds HfO₂ to HfO₂, which should shift nothing, yet its vacuum step lies 0.26 ± 0.05 V from that of the stack with no layer, for an unknown cause. So the zero of these shifts is unsure by about that much, and those from the blank were mostly more negative than the measured ones.", "threshold_shift_of_all_cells_V": {"mean": -0.361, "standard_error": 0.077, "cells": 128, "mean_from_the_stack_with_no_layer": -0.097}, "r2SCAN": {"vacuum_step_hafnia_less_silica_eV": -2.261, "slab_gap_eV": 3.464, "highest_filled_state_shares": {"O": 0.94, "Si": 0.04, "Hf": 0.0, "Dy": 0.02, "B": 0.0}, "lowest_empty_state_shares": {"O": 0.4, "Si": 0.0, "Hf": 0.6, "Dy": 0.0, "B": 0.0}, "threshold_shift_V": 1.31, "largest_force_left_eV_per_angstrom": 0.119, "dopants": {"B": {"effective_coordination_number": 2.94, "oxygen_bond_angstrom": 1.375, "share_of_its_oxygens_on_Si": 0.3, "share_of_its_oxygens_on_Hf": 0.3}, "Dy": {"effective_coordination_number": 5.46, "oxygen_bond_angstrom": 2.261, "share_of_its_oxygens_on_Si": 0.44, "share_of_its_oxygens_on_Hf": 0.39}}, "Si_O_Si_bridges": 42, "oxygens_on_one_Si": 12, "O_O_bonds": 0}, "structure_from_the_learned_potentials": {"cell_angstrom": [10.5, 10.5, 29.0], "elements": "O O O O Si O O Si O O O Si O O Si O O Si O O O O O O O O O O Si O Si O Si O O Si O Si O O O O Si O Si O O Si O O Si Si Si O O Si O O O O O Si Si O Si Si O Si Si Si O O O O O O O O O O Hf Hf Hf Hf Hf O Hf O O Hf Hf O O O O O O O O Hf O O O Hf Hf O Hf O O Hf Hf O Hf O O Hf O O O O O O Hf O O Hf Hf Hf O O Hf Hf Hf O Hf O O O O O O O O O Dy O O O Dy O O B O O O Dy B O O B O Dy O B", "tags": "01000010101100001000110010110110011101110110101010101000111111100011011021212121222121112212122222112212122111122221211112211211211122221111122111111111111111111111", "positions_angstrom": [[1.927, 1.31, 7.714], [5.564, 6.631, 11.479], [3.949, 4.829, 5.942], [0.362, 1.265, 5.593], [1.901, 1.433, 6.081], [4.692, 8.739, 5.458], [6.699, 4.624, 10.547], [2.369, 4.428, 6.072], [10.157, 1.256, 11.858], [0.579, 6.617, 7.516], [3.118, 5.896, 10.648], [3.644, 7.362, 15.835], [9.398, 4.539, 7.293], [5.057, 4.369, 8.143], [8.849, 8.543, 6.138], [2.846, 0.21, 5.566], [0.803, 9.374, 12.022], [0.757, 1.27, 8.83], [10.086, 7.746, 5.417], [2.122, 8.178, 5.937], [9.556, 0.986, 16.128], [0.875, 5.928, 12.17], [7.41, 8.107, 5.505], [7.438, 3.297, 8.519], [2.081, 2.464, 12.09], [5.612, 6.641, 6.752], [4.67, 7.881, 9.484], [1.586, 7.707, 10.144], [5.364, 5.053, 6.712], [10.318, 3.814, 11.968], [3.313, 1.915, 13.0], [6.166, 9.104, 7.576], [8.04, 3.655, 7.042], [2.975, 0.721, 13.982], [0.497, 5.293, 9.648], [8.421, 8.162, 9.312], [9.86, 1.13, 8.025], [10.25, 10.386, 12.687], [4.347, 1.102, 11.94], [0.717, 2.501, 9.851], [2.357, 2.89, 5.519], [7.426, 9.194, 10.157], [7.051, 6.124, 11.083], [6.804, 4.389, 6.231], [0.603, 2.508, 11.47], [1.598, 4.3, 7.528], [6.401, 9.089, 12.773], [5.981, 8.136, 6.269], [6.85, 0.834, 11.396], [1.528, 5.65, 5.318], [5.406, 1.156, 10.701], [9.491, 1.085, 6.438], [6.106, 3.788, 9.302], [8.904, 10.156, 5.986], [3.611, 9.394, 7.764], [0.962, 7.053, 5.999], [4.061, 3.172, 13.696], [9.764, 8.526, 10.086], [7.779, 6.731, 9.704], [1.082, 10.379, 9.631], [7.942, 6.445, 12.391], [7.348, 9.81, 11.675], [4.171, 7.186, 10.884], [8.875, 8.168, 7.712], [4.966, 9.235, 8.655], [0.256, 5.11, 8.031], [3.574, 8.236, 11.928], [1.501, 6.157, 10.637], [3.306, 9.262, 6.165], [0.735, 9.024, 10.427], [5.064, 0.013, 9.626], [8.444, 2.309, 6.218], [2.552, 6.57, 23.62], [2.422, 5.33, 19.963], [2.547, 1.32, 23.623], [6.86, 7.591, 16.157], [6.049, 9.01, 23.679], [9.537, 0.544, 19.946], [4.296, 1.36, 21.669], [0.95, 0.105, 17.949], [9.55, 5.198, 22.149], [4.3, 2.613, 23.253], [0.801, 7.862, 23.251], [7.653, 1.915, 16.246], [7.798, 7.862, 23.25], [8.706, 8.352, 18.726], [0.823, 6.631, 19.476], [6.457, 0.522, 15.622], [7.799, 1.362, 21.668], [0.8, 2.612, 23.252], [0.897, 1.405, 19.519], [2.55, 9.01, 23.682], [5.307, 2.564, 9.973], [0.801, 4.084, 21.863], [0.796, 1.361, 21.667], [2.55, 3.761, 23.68], [9.548, 6.566, 23.621], [7.797, 6.612, 21.666], [0.982, 5.577, 17.759], [9.641, 9.612, 17.436], [6.048, 6.569, 23.621], [9.55, 3.758, 23.674], [4.113, 10.417, 17.976], [2.552, 10.448, 22.154], [7.693, 6.926, 19.536], [6.049, 1.32, 23.623], [6.049, 5.199, 22.15], [0.234, 2.471, 14.62], [9.512, 5.854, 19.992], [2.208, 4.015, 18.25], [4.329, 1.153, 19.575], [7.799, 9.335, 21.863], [6.05, 10.449, 22.153], [9.55, 9.006, 23.674], [6.05, 3.76, 23.678], [7.656, 1.286, 19.498], [4.297, 6.61, 21.664], [5.87, 7.839, 19.138], [8.582, 6.13, 15.615], [2.528, 0.015, 20.041], [6.118, 5.392, 20.014], [4.299, 4.083, 21.864], [4.299, 7.861, 23.251], [2.124, 7.448, 15.355], [3.69, 7.637, 17.501], [7.8, 2.613, 23.252], [2.46, 9.222, 18.361], [6.25, 4.146, 18.312], [4.3, 9.333, 21.864], [2.83, 2.463, 19.411], [4.291, 3.993, 15.465], [4.304, 6.623, 19.398], [9.551, 10.448, 22.151], [0.803, 9.335, 21.864], [2.55, 5.198, 22.151], [7.799, 4.085, 21.862], [7.783, 0.18, 17.804], [7.442, 5.838, 17.736], [6.092, 0.1, 20.053], [0.489, 3.041, 18.637], [2.74, 3.457, 16.438], [9.55, 1.316, 23.624], [0.798, 6.609, 21.666], [0.689, 8.112, 17.984], [5.89, 9.401, 17.042], [8.757, 9.688, 12.574], [4.519, 8.636, 15.32], [7.895, 2.802, 18.136], [4.249, 9.58, 13.369], [4.311, 5.948, 15.396], [8.56, 3.275, 14.975], [10.33, 1.211, 15.018], [2.606, 7.847, 19.787], [5.786, 2.545, 19.433], [0.119, 0.14, 14.22], [0.256, 6.705, 16.009], [9.82, 3.512, 14.583], [10.383, 4.777, 14.105], [4.346, 4.942, 18.146], [0.203, 4.874, 12.74], [9.529, 8.586, 15.777], [7.902, 7.808, 14.086], [5.969, 3.368, 16.41], [7.633, 6.509, 16.494]]}, "structure_after_r2SCAN": {"cell_angstrom": [10.5, 10.5, 29.0], "elements": "O O O O Si O O Si O O O Si O O Si O O Si O O O O O O O O O O Si O Si O Si O O Si O Si O O O O Si O Si O O Si O O Si Si Si O O Si O O O O O Si Si O Si Si O Si Si Si O O O O O O O O O O Hf Hf Hf Hf Hf O Hf O O Hf Hf O O O O O O O O Hf O O O Hf Hf O Hf O O Hf Hf O Hf O O Hf O O O O O O Hf O O Hf Hf Hf O O Hf Hf Hf O Hf O O O O O O O O O Dy O O O Dy O O B O O O Dy B O O B O Dy O B", "tags": "01000010101100001000110010110110011101110110101010101000111111100011011021212121222121112212122222112212122111122221211112211211211122221111122111111111111111111111", "positions_angstrom": [[1.927, 1.31, 7.714], [5.546, 6.653, 11.59], [3.949, 4.829, 5.942], [0.362, 1.265, 5.593], [1.901, 1.433, 6.081], [4.692, 8.739, 5.458], [6.675, 4.686, 10.49], [2.369, 4.428, 6.072], [10.057, 1.282, 11.755], [0.579, 6.617, 7.516], [3.112, 5.977, 10.791], [3.136, 7.402, 15.36], [9.398, 4.539, 7.293], [5.057, 4.369, 8.143], [8.849, 8.543, 6.138], [2.846, 0.21, 5.566], [0.721, 9.39, 12.006], [0.757, 1.27, 8.83], [10.086, 7.746, 5.417], [2.122, 8.178, 5.937], [9.005, 0.964, 15.728], [0.738, 5.915, 12.129], [7.41, 8.107, 5.505], [7.438, 3.297, 8.519], [1.861, 2.632, 12.023], [5.612, 6.641, 6.752], [4.687, 7.938, 9.577], [1.604, 7.737, 10.156], [5.364, 5.053, 6.712], [10.037, 3.866, 11.762], [3.182, 2.089, 12.773], [6.166, 9.104, 7.576], [8.04, 3.655, 7.042], [2.949, 1.0, 13.892], [0.531, 5.314, 9.638], [8.396, 8.238, 9.272], [9.86, 1.13, 8.025], [10.175, 10.428, 12.617], [4.142, 1.207, 11.716], [0.656, 2.551, 9.764], [2.357, 2.89, 5.519], [7.558, 9.481, 9.968], [6.989, 6.185, 11.006], [6.804, 4.389, 6.231], [0.416, 2.587, 11.358], [1.598, 4.3, 7.528], [6.298, 9.178, 12.415], [5.981, 8.136, 6.269], [6.755, 1.012, 11.345], [1.528, 5.65, 5.318], [5.318, 1.242, 10.597], [9.491, 1.085, 6.438], [6.105, 3.819, 9.272], [8.904, 10.156, 5.986], [3.611, 9.394, 7.764], [0.962, 7.053, 5.999], [3.973, 3.407, 13.266], [9.742, 8.375, 10.121], [7.549, 6.912, 9.629], [1.015, 10.37, 9.63], [8.02, 6.46, 12.204], [7.329, 10.0, 11.494], [4.159, 7.286, 11.006], [8.875, 8.168, 7.712], [4.966, 9.235, 8.655], [0.256, 5.11, 8.031], [3.602, 8.382, 12.014], [1.495, 6.186, 10.652], [3.306, 9.262, 6.165], [0.681, 9.006, 10.422], [5.081, 0.064, 9.549], [8.444, 2.309, 6.218], [1.97, 6.484, 23.049], [1.879, 5.222, 19.387], [1.966, 1.235, 23.052], [6.364, 7.528, 15.717], [5.467, 8.925, 23.108], [8.976, 0.435, 19.345], [3.714, 1.275, 21.098], [0.429, 0.038, 17.378], [8.968, 5.113, 21.578], [3.718, 2.528, 22.682], [0.219, 7.777, 22.68], [7.067, 1.825, 15.676], [7.216, 7.778, 22.679], [8.011, 8.302, 18.123], [0.265, 6.544, 18.933], [5.946, 0.357, 14.986], [7.217, 1.277, 21.097], [0.218, 2.527, 22.68], [0.344, 1.33, 18.933], [1.968, 8.925, 23.111], [5.229, 2.646, 9.9], [0.219, 3.999, 21.292], [0.214, 1.276, 21.096], [1.968, 3.676, 23.109], [8.966, 6.482, 23.05], [7.215, 6.527, 21.095], [0.432, 5.522, 17.221], [9.096, 9.574, 16.943], [5.466, 6.484, 23.05], [8.968, 3.673, 23.103], [3.564, 10.29, 17.464], [1.97, 10.363, 21.583], [7.114, 6.84, 18.993], [5.467, 1.235, 23.052], [5.467, 5.114, 21.579], [-0.198, 2.553, 14.459], [8.939, 5.786, 19.433], [1.632, 3.931, 17.631], [3.758, 1.056, 19.01], [7.217, 9.25, 21.292], [5.468, 10.364, 21.582], [8.968, 8.922, 23.103], [5.468, 3.675, 23.106], [7.086, 1.205, 18.94], [3.715, 6.525, 21.093], [5.282, 7.742, 18.645], [8.114, 6.08, 15.231], [1.954, -0.07, 19.486], [5.526, 5.296, 19.467], [3.717, 3.998, 21.292], [3.717, 7.776, 22.68], [1.609, 7.566, 14.956], [3.129, 7.495, 17.05], [7.218, 2.528, 22.68], [1.902, 9.119, 17.82], [5.733, 4.024, 17.799], [3.718, 9.248, 21.293], [2.277, 2.357, 18.745], [3.834, 4.112, 15.066], [3.715, 6.493, 18.835], [8.969, 10.363, 21.58], [0.221, 9.25, 21.293], [1.968, 5.113, 21.579], [7.217, 4.0, 21.291], [7.19, 0.143, 17.232], [6.864, 5.727, 17.245], [5.528, -0.011, 19.469], [-0.08, 2.953, 18.038], [2.145, 3.546, 15.787], [8.968, 1.231, 23.052], [0.217, 6.524, 21.095], [0.066, 8.06, 17.544], [5.431, 9.247, 16.76], [8.654, 9.808, 12.485], [4.052, 8.695, 15.071], [7.36, 2.718, 17.611], [4.331, 9.91, 13.332], [3.836, 6.043, 14.863], [8.047, 3.23, 14.505], [9.982, 1.271, 14.816], [2.032, 7.758, 19.27], [5.229, 2.438, 18.915], [0.058, 0.234, 14.141], [-0.226, 6.648, 15.481], [9.339, 3.528, 14.288], [9.953, 4.804, 13.885], [3.815, 4.817, 17.528], [-0.094, 4.912, 12.555], [9.068, 8.571, 15.283], [7.541, 7.859, 13.749], [5.452, 3.248, 15.926], [7.118, 6.436, 16.041]]}, "notes_on_the_results": {"known_limit": "Where our DFT code holds a lanthanide's 4f shell in the core, it uses pslibrary's PAW files with an added f projector. That projector was set by agreement with VASP, so a repeat in VASP isn't wholly independent. "}, "run_times": ["melt and quench of 2 cells with the learned potential PET-MAD, 64 runs (164 atoms): 2,063 to 5,415 s each on 4 vCPUs (AMD EPYC, Intel Xeon).", "r²SCAN relaxation in our DFT code, 128 runs (164 atoms): 121 to 945 s each on 16 vCPUs (AMD EPYC, Intel Xeon).", "HSE06 single point in our DFT code, 4 runs (164 atoms): 488 to 1,310 s each on 16 vCPUs (AMD EPYC, Intel Xeon)."]}